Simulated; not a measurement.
{"formula": "Ag2InGaTe2Se2", "space_group": "C2", "property": "point defect", "of": {"defect": "Te vacancy"}, "method": {"name": "DD-RSH-CAM supercell at one k-point, with the atoms held where r²SCAN+rVV10 left them after a search in PBEsol, and corrected for its size", "program": "VASP 6.6.1, with our DFT code for the band gap and the permittivities, and pydefect 0.10.1 for the correction", "known_error": "Seven anion vacancies' levels were 0.2 eV from measured ones on average."}, "notes": ["Only the nearest neighbours are listed, so longer bonds may be left out.", "The remaining notes are on the crystal's structure and ground state.", "r²SCAN+rVV10 puts Cu's and Ag's filled d levels too high, so such a compound's gap is typically 0.6 to 1.1 eV too narrow, and can close.", "With spin–orbit coupling a gap in r²SCAN+rVV10 is usually too narrow, so it needn't be nearer the real one than the gap without."], "caution": "Some of these results are doubtful; see the notes after them.", "values": {"host_band_gap_eV": 1.47, "stable_charges": [2, 0], "further_charges_may_be_stable": true, "transition_levels": [{"charges": "+2/0", "above_valence_band_eV": 0.57, "below_conduction_band_eV": 0.9}]}, "structure": {"cell": {"a": 8.83, "b": 11.851, "c": 6.151, "beta": 134.28}, "sites": [["Ag", "2a", 0, 0, 0], ["Ag", "2b", 0, 0.7795, 0.5], ["In", "2a", 0, 0.5123, 0], ["Ga", "2b", 0, 0.2735, 0.5], ["Te", "4c", 0.2356, 0.1477, 0.4864], ["Se", "4c", 0.225, 0.3864, 0.9617]], "relaxed_in": "r²SCAN+rVV10", "starting_structure": "a calculated one from the Materials Project"}, "ground_state": {"method": "r²SCAN+rVV10", "program": "our DFT code", "energy_above_hull_meV_per_atom": 24, "magnetic_order": "none"}, "notes_on_the_results": {"notes": ["Charges from +2 to 0 were calculated, in a supercell of 48 atoms whose images lie 11.6 Å apart. There, at one mean-value k-point, away from Γ, VASP relaxed eight defect structures with PBEsol, and then, with r²SCAN+rVV10, the best at each charge that the defect held. A relaxation stops, often at its first step in the second functional, once it is predicted to gain under 4 meV more in the first or 8 meV in the second, and that gain is counted. One that runs out of steps may have up to 50 meV left. The size correction (after Kumagai and Oba) uses a static permittivity taken as 11.3 to 11.8 by axis. In our DFT code's perturbation theory with r²SCAN a polar vibration is too near zero in frequency to fix the permittivity, and that vibration is taken as real and very soft.", "VASP then ran DD-RSH-CAM on three of the defect's structures and on the perfect cell, with the atoms held. Those are the states that were stable in r²SCAN or might become so, and the hybrid hasn't tested any other charge. The valence-band top is the perfect cell's highest level, moved by r²SCAN's step from its k-point to the true top, and the gap of 1.5 eV is DD-RSH-CAM's by our DFT code. These values leave out spin–orbit coupling, which narrows the ground state's gap by 0.14 eV. DD-RSH-CAM's share of exact exchange falls from 100% at short range to 11% at long range, which is the inverse of the crystal's electronic permittivity, and is half way between at 0.4 Å.", "As the Fermi level rises through the gap, the defect's charge goes from +2 to 0. (+2/0) lies 0.57 eV above the valence-band top and 0.90 eV below the conduction-band bottom. It takes more than one electron at once (negative U), and there the charge +1 lies 0.65 eV higher. No negative state was found to be stable in the gap.", "Counting from the valence-band top, the study from r²SCAN+rVV10's energies, in HSE06's gap of 1.1 eV, has (+2/0) at 0.27 eV. That puts (+2/0) 0.88 eV below HSE06's conduction-band bottom.", "At a charge of +2, its nearest Ga (at first 2.61 Å away) moves about 0.65 Å outwards, its 2 nearest Ag (at first 2.76 Å away) move about 0.6 Å outwards, and its nearest In (at first 2.78 Å away) moves about 0.75 Å outwards. At a charge of 0, one Ag atom nearby moves 1.3 Å towards the site, and then has 1 Se at 2.68 Å, 1 Ag at 2.79 Å, 1 In at 2.82 Å and 1 Te at 2.95 Å, while one other Ag atom moves 0.7 Å towards the site.", "No run was made at a negative charge, since the search stops where PBEsol shows no level of the defect's own for more electrons, so such a state isn't ruled out. Not every starting structure settled in the search for a distortion that traps an electron at a charge of +2, so a lower state at a charge of +1 may have been missed."]}, "run_times": {"this_property": ["Our DFT code, r²SCAN DFPT permittivity and Born charges with their ground state (8 atoms, 180 k-points, further k-points of its own for the field's response): 3.7 min on 16 vCPUs (AMD EPYC).", "Our DFT code, RPA@r²SCAN dielectric matrix at one q-point with its ground state (8 atoms, 4 k-points, 961 empty bands, 150 eV screening cutoff): 23 s on 16 vCPUs (AMD EPYC).", "Our DFT code, DD-RSH-CAM single point (8 atoms, 75 k-points): 3.1 min on 16 vCPUs (AMD EPYC).", "Our DFT code, DD-RSH-CAM's screened stand-in single point with band energies (8 atoms, 75 k-points, bands at 3 k-points): 5.3 min on 16 vCPUs (Intel Xeon).", "Our DFT code, r²SCAN single point, 2 runs (8 atoms): 18 s (45 k-points) and 33 s (180 k-points) on 4 vCPUs (Intel Xeon).", "Our DFT code, r²SCAN single point with band energies (8 atoms, 96 k-points, bands at 171 k-points): 15 s on 16 vCPUs (AMD EPYC).", "Our DFT code, r²SCAN single point with band energies, 2 runs (8 atoms): 10 s (75 k-points, bands at 4 k-points) and 40 s (96 k-points, bands at 5 k-points) on 4 vCPUs.", "Our DFT code, HSE06 single point with band energies (8 atoms, 75 k-points, bands at 3 k-points): 2.8 min on 16 vCPUs (Intel Xeon).", "Our DFT code, HSE06 single point (8 atoms, 75 k-points): 2.0 min on 16 vCPUs (Intel Xeon).", "Our DFT code, r²SCAN DFPT Γ-point phonons, permittivity and Born charges with their ground state (8 atoms, 180 k-points, further k-points of its own for the field's response): 4.3 min on 16 vCPUs (AMD EPYC).", "pydefect, finite-size charge corrections, 13 runs: 2 s each on 4 vCPUs, summing to 26 s.", "Its runs, timed or not, include those on the perfect crystal, and the semilocal search for the defect's structures."]}}